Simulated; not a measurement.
{"formula": "Zr3MnSi2", "space_group": "Pnma", "property": "electric field gradients and quadrupole couplings", "method": {"name": "r²SCAN", "program": "dft", "known_error": "In our tests on 74 crystals, none a known magnet or with a U, 83 quadrupole couplings lay typically 10% from the measured ones, but small ones can be far off, and in four salts with nearly degenerate d orbitals Fe's Mössbauer splittings were mostly 1.6 to 3 times too large."}, "notes": ["The gradients are for atoms at rest. Vzz is the tensor's principal value of largest size. A coupling is the size of eQVzz/h, for the isotope's tabulated quadrupole moment Q (Stone, IAEA, INDC(NDS)-0833, 2021). A site's number counts its element's sites in the structure's order.", "The gradients are those of the magnetic state, whose order, uneven filling of the orbitals or slight distortion can give a site a gradient or an asymmetry that the structure's symmetry forbids. Where it makes a site's atoms differ, the largest is given. An NQR line leaves out the hyperfine field of that order, which would split it.", "The remaining notes are on the crystal's structure and ground state.", "r²SCAN can give a metal moments that are too large, or that the real one lacks, and can choose the wrong order."], "caution": "Some of these results are doubtful; see the notes after them.", "structure": {"cell": {"a": 10.816, "b": 4.049, "c": 9.866}, "sites": [["Zr", "4c", 0.0433, 0.25, 0.1363], ["Zr", "4c", 0.2263, 0.25, 0.8182], ["Zr", "4c", 0.3424, 0.25, 0.103], ["Mn", "4c", 0.1012, 0.25, 0.427], ["Si", "4c", 0.3215, 0.25, 0.5125], ["Si", "4c", 0.4912, 0.25, 0.8307]], "relaxed_in": "r²SCAN", "starting_structure": "a guess, made by putting other elements into a known structure and scaling its cell"}, "values": {"sites": {"Zr1": {"Vzz_1e21_V_per_m2": 5.11, "asymmetry": 0.37, "isotope": "91Zr", "quadrupole_coupling_size_MHz": 21.7, "highest_NQR_line_MHz": 6.36}, "Zr2": {"Vzz_1e21_V_per_m2": -3.54, "asymmetry": 0.5, "isotope": "91Zr", "quadrupole_coupling_size_MHz": 15.1, "highest_NQR_line_MHz": 4.32}, "Zr3": {"Vzz_1e21_V_per_m2": -7.41, "asymmetry": 0.85, "isotope": "91Zr", "quadrupole_coupling_size_MHz": 31.5, "highest_NQR_line_MHz": 8.56}, "Mn": {"Vzz_1e21_V_per_m2": 2.94, "asymmetry": 0.22, "Vzz_axis": "towards a neighbouring Si", "isotope": "55Mn", "quadrupole_coupling_size_MHz": 23.5, "highest_NQR_line_MHz": 6.98}, "Si1": {"Vzz_1e21_V_per_m2": 2.35, "asymmetry": 0.25}, "Si2": {"Vzz_1e21_V_per_m2": 2.24, "asymmetry": 0.92}}}, "ground_state": {"method": "r²SCAN", "program": "dft", "energy_above_hull_meV_per_atom": 123, "magnetic_order": "antiferromagnetic"}, "notes_on_the_results": {"notes": ["By Löwdin's projections, Mn's d orbitals hold 5.73 electrons, and dxy + dx²−y² − (dxz + dyz)/2 − dz² is +0.02, with z along the axis of Vzz. These counts move charge from anions to cations, so they compare only between sites with like neighbours, and to about 0.03 electron. A positive imbalance makes Vzz more positive, but uneven p orbitals, which aren't counted, often outweigh it.", "At Zr1, Zr2, Zr3, Si1 and Si2, a coarser mesh of k-points may change the gradient by up to a quarter, or by 0.04 × 10²¹ V/m² where it is small.", "Where the asymmetry is near 1, Vzz's sign and axis say little.", "The remaining notes are on the crystal's structure and ground state.", "The crystal's relaxation moved far from the starting structure."]}, "run_times": {"this_property": ["r²SCAN single point with electric field gradients, 2 runs (24 atoms, spin-polarised): 1.8 min (216 k-points) and 2.8 min (440 k-points) on 16 vCPUs (Intel Xeon).", "r²SCAN single point (24 atoms, 240 k-points, spin-polarised): 3.4 min on 16 vCPUs (Intel Xeon).", "Together these used 2.1 vCPU-hours."]}}